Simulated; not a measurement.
{"formula": "FeP2O7", "space_group": "P-1", "property": "electric field gradients and quadrupole couplings", "method": {"name": "r²SCAN+U (U = 2.5 eV on Fe)", "program": "dft", "known_error": "In our tests on 74 crystals, none a known magnet or with a U, 83 quadrupole couplings lay typically 10% from the measured ones, but small ones can be far off, and in four salts with nearly degenerate d orbitals Fe's Mössbauer splittings were mostly 1.6 to 3 times too large."}, "notes": ["The gradients are for atoms at rest. Vzz is the tensor's principal value of largest size. A coupling is the size of eQVzz/h, for the isotope's tabulated quadrupole moment Q (Stone, IAEA, INDC(NDS)-0833, 2021). A site's number counts its element's sites in the structure's order.", "The gradients are those of the magnetic state, whose order, uneven filling of the orbitals or slight distortion can give a site a gradient or an asymmetry that the structure's symmetry forbids. Where it makes a site's atoms differ, the largest is given. An NQR line leaves out the hyperfine field of that order, which would split it.", "The remaining notes are on the crystal's structure and ground state.", "In our tests on oxides, the gap in r²SCAN with a U missed measured ones by 0.5 eV on average, and was about as often too wide as too narrow.", "r²SCAN+U can choose the wrong magnetic order, or give one to a crystal that really has none."], "caution": "Some of these results are doubtful; see the notes after them.", "structure": {"cell": {"a": 6.33, "b": 6.556, "c": 6.862, "alpha": 91.84, "beta": 114.86, "gamma": 91.74}, "sites": [["Fe", "2i", 0.1075, 0.3496, 0.2111], ["P", "2i", 0.0875, 0.8473, 0.2866], ["P", "2i", 0.3352, 0.6185, 0.6669], ["O", "2i", 0.0561, 0.6654, 0.13], ["O", "2i", 0.1436, 0.0507, 0.2213], ["O", "2i", 0.1385, 0.1258, 0.6816], ["O", "2i", 0.2038, 0.6696, 0.7998], ["O", "2i", 0.2347, 0.4261, 0.5197], ["O", "2i", 0.3003, 0.8002, 0.5031], ["O", "2i", 0.4069, 0.3826, 0.1982]], "relaxed_in": "r²SCAN+U (U = 2.5 eV on Fe)", "starting_structure": "a calculated one from the Alexandria database"}, "values": {"sites": {"Fe": {"Vzz_1e21_V_per_m2": -6.7, "asymmetry": 0.55}, "P1": {"Vzz_1e21_V_per_m2": 3.32, "asymmetry": 0.65}, "P2": {"Vzz_1e21_V_per_m2": 6.26, "asymmetry": 0.35}, "O1": {"Vzz_1e21_V_per_m2": 8.71, "asymmetry": 0.72, "Vzz_axis": "towards a neighbouring P", "isotope": "17O", "quadrupole_coupling_size_MHz": 5.39, "highest_NQR_line_MHz": 1.49}, "O2": {"Vzz_1e21_V_per_m2": 8.81, "asymmetry": 0.8, "Vzz_axis": "towards a neighbouring P", "isotope": "17O", "quadrupole_coupling_size_MHz": 5.46, "highest_NQR_line_MHz": 1.49}, "O3": {"Vzz_1e21_V_per_m2": 16.4, "asymmetry": 0.99, "isotope": "17O", "quadrupole_coupling_size_MHz": 10.1, "highest_NQR_line_MHz": 2.69}, "O4": {"Vzz_1e21_V_per_m2": 9.83, "asymmetry": 0.08, "Vzz_axis": "towards a neighbouring P", "isotope": "17O", "quadrupole_coupling_size_MHz": 6.08, "highest_NQR_line_MHz": 1.82}, "O5": {"Vzz_1e21_V_per_m2": 8.68, "asymmetry": 0.79, "Vzz_axis": "towards a neighbouring P", "isotope": "17O", "quadrupole_coupling_size_MHz": 5.37, "highest_NQR_line_MHz": 1.47}, "O6": {"Vzz_1e21_V_per_m2": 13.1, "asymmetry": 0.52, "Vzz_axis": "at 23° to its shortest bond (to P)", "isotope": "17O", "quadrupole_coupling_size_MHz": 8.12, "highest_NQR_line_MHz": 2.33}, "O7": {"Vzz_1e21_V_per_m2": 9.91, "asymmetry": 0.15, "Vzz_axis": "towards a neighbouring P", "isotope": "17O", "quadrupole_coupling_size_MHz": 6.13, "highest_NQR_line_MHz": 1.83}}}, "ground_state": {"method": "r²SCAN+U", "program": "dft", "energy_above_hull_meV_per_atom": 120, "magnetic_order": "antiferromagnetic"}, "notes_on_the_results": {"notes": ["By Löwdin's projections, O3's p orbital along the axis of Vzz holds 1.21 electrons, and the two across it 1.73 each on average; O6's p orbital along the axis of Vzz holds 1.48 electrons, and the two across it 1.80 each on average; O7's p orbital along the axis of Vzz holds 1.57 electrons, and the two across it 1.78 each on average. These counts move charge from anions to cations, so they compare only between sites with like neighbours, and to about 0.03 electron. In our tests such counts followed large changes of a gradient, but not always those of about 10%.", "Where the asymmetry is near 1, Vzz's sign and axis say little.", "The remaining notes are on the crystal's structure and ground state.", "Another structure of this formula, one from the Materials Project in space group P2_1/c, lies 23 meV per atom below the crystal."]}, "run_times": {"this_property": ["r²SCAN+U single point with electric field gradients (40 atoms, 90 k-points, spin-polarised): 95 s on 16 vCPUs (Intel Xeon).", "r²SCAN+U single point (40 atoms, 90 k-points, spin-polarised): 70 s on 16 vCPUs (Intel Xeon).", "Together these used 44 vCPU-minutes."]}}